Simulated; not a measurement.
{"formula": "Ba3SrZn4", "space_group": "P4/mmm", "property": "orbital make-up of the electronic states", "method": {"name": "r²SCAN, with Löwdin's projections of the states", "program": "our DFT code", "known_error": "In our tests on 61 crystals, our DFT code and VASP agreed within 0.05 eV on a centre and 1 point on a share nine times in ten, but another choice of orbitals often changes a share by 10 to 60% of itself, and typically moves a centre by 0.1 eV, or by 0.3 for an early metal's d and 0.7 for a metal's p."}, "notes": ["Our DFT code projects the states on free atoms' orbitals, made orthogonal by Löwdin's method, and our own script averages over energy, so counts and shares are approximate.", "A shell's centre is the mean energy of the middle 80% of its filled states, over all its element's atoms, and its marks are the means around their 10% and 90% points. Its count includes its share of the bonds, so a formally empty shell has one too.", "In our tests against measurement (in arXiv:1505.05245 and arXiv:2007.11150), r²SCAN put the d states of Zn and Cd 1.6 to 3.2 eV too high.", "Energies are from the Fermi level, and states are counted down to −17 eV. A shell may have gaps between its marks, so its centre is a mean and needn't be a level. Weight in a distant band can pull a mark far out, and the centre too.", "Densities of states are of both spins, and are converged to about 5%, except beside narrow peaks and in dips. Those at the Fermi level are averaged over about 0.1 eV, so beside a steep edge they take in its tail.", "The rest of the states lies in shells that aren't named, such as most elements' outer s, or in no orbital, as between the atoms. Most metals' empty p shells aren't projected on, so their neighbours' counts and shares take in part of that weight.", "The empty d shells of Ba and Sr are projected on for the shares, and not for the counts.", "The d shells of Ba and Sr are wide enough to take in part of the neighbours' states, so their weight at the Fermi level can be too high.", "These states are calculated without spin–orbit coupling, which would split Ba 5p."], "values": {"filled_shells": {"Ba 5p": {"electrons_per_atom": 6.0, "centre_eV": -14.06, "lower_mark_eV": -14.4, "upper_mark_eV": -13.8}, "Zn 3d": {"electrons_per_atom": 10.0, "centre_eV": -7.19, "lower_mark_eV": -7.2, "upper_mark_eV": -7.1}}, "states_at_the_fermi_level_per_eV_per_atom": 0.7, "mean_states_per_eV_per_atom_in_ranges_from_the_fermi_level": {"−1.5 to 0 eV": 0.64, "−0.3 to 0 eV": 0.92, "0 to 0.3 eV": 0.64, "0 to 1.5 eV": 0.7}, "shares_at_the_fermi_level_percent": {"Ba 5d": 48, "Sr 4d": 14, "the rest": 37}, "states_at_the_fermi_level_per_eV_per_atom_of_its_element": {"Ba 5d": 0.9, "Sr 4d": 0.81, "Zn 3d": 0.005}}, "structure": {"cell": {"a": 4.025, "c": 16.121}, "sites": [["Ba", "1a", 0, 0, 0], ["Ba", "2g", 0, 0, 0.2552], ["Sr", "1b", 0, 0, 0.5], ["Zn", "2h", 0.5, 0.5, 0.1264], ["Zn", "2h", 0.5, 0.5, 0.3868]], "relaxed_in": "r²SCAN", "starting_structure": "a calculated one from the Alexandria database"}, "ground_state": {"method": "r²SCAN", "program": "our DFT code", "energy_above_hull_meV_per_atom": 38, "magnetic_order": "none"}, "notes_on_the_results": {"notes": ["Within 1.5 eV of the Fermi level the density of states, per eV and atom and averaged over about 0.1 eV, is highest (1.04) at −0.40 eV. It stays above half of that from −0.93 to +1.33 eV. Within 1.5 eV of the Fermi level it is lowest (0.12) at the lower end of that range."]}, "run_times": {"this_property": ["Our DFT code, r²SCAN single point with density of states, 2 runs (8 atoms, 243 k-points, 1,024-point k-mesh for the density of states): 16 to 17 s each on 16 vCPUs (AMD EPYC).", "Of these, the runs added for the analysis of the shells (methods run: r²SCAN) used 4.3 vCPU-minutes.", "Of these, the runs added for the analysis of the Fermi level (methods run: r²SCAN) used 4.5 vCPU-minutes.", "A calculation may also rest on runs that weren't added for it."]}}